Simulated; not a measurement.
{"formula": "InUCl4", "space_group": "C2/c", "property": "magnetic ground state among collinear orders", "method": {"name": "r²SCAN+U (U = 1 eV on uranium)", "program": "dft", "known_error": "On oxides and halides of Ce and uranium we have tested it on only two measured magnets, which are too few to give its error."}, "notes": ["The moments are spins alone, and a site's is that within a sphere whose radius is about 0.4 of its atom's shortest bond.", "The values with spin–orbit coupling rest on a further run, with no atom moved and the spins started along c. All the others leave it out. A small change in an actinide's spin doesn't show that the coupling matters little.", "The moments on uranium are the spins alone, without the orbital moment, which opposes the spin and is usually as large or larger. The real moments on uranium, and their order, may be quite different, or they may vanish.", "In our tests on UO₂, CeO₂ and CeF₃, the gap in r²SCAN+U was about 1 to 3 eV too narrow (against the measured gaps in Chen and Kaltsoyannis, J. Phys. Chem. C 126, 11426, 2022; Lukens et al., Chemical Science, 2023; and Itoh et al., Journal of Luminescence, 2009).", "With spin–orbit coupling a gap in r²SCAN+U is usually too narrow, so it needn't be nearer the real one than the gap without."], "caution": "Some of these results are doubtful; see the notes after them.", "values": {"magnetic_order": "ferromagnetic", "kind_of_order_is_decided_in_this_method": false, "net_moment_μB_per_formula_unit": 3.0, "magnetisation_T": 0.18, "site_moments_μB": {"U": 2.7}, "with_spin_orbit": {"sizes_of_spin_moments_μB": {"U": 2.6}, "net_spin_moment_μB_per_formula_unit": 2.9}, "without_it_on_the_same_k_points": {"sizes_of_spin_moments_μB": {"U": 2.7}, "net_spin_moment_μB_per_formula_unit": 3.0}, "list_of_orders": [{"order": "spins opposed in none of the U–U pairs at 5.01 Å and all at 8.03 Å", "energy_meV_per_magnetic_atom": 0.0}, {"order": "parallel spins", "energy_meV_per_magnetic_atom": 0}, {"order": "spins opposed in 1/4 of the U–U pairs at 5.01 Å and none at 8.03 Å", "energy_meV_per_magnetic_atom": 0.9}, {"order": "spins opposed in half of the U–U pairs at 5.01 Å and none at 8.03 Å", "energy_meV_per_magnetic_atom": 1.9}, {"order": "spins opposed in all of the U–U pairs at 5.01 Å and none at 8.03 Å", "energy_meV_per_magnetic_atom": 3.7}]}, "structure": {"cell": {"a": 16.663, "b": 6.803, "c": 7.361, "beta": 107.56}, "sites": [["In", "4e", 0, 0.238, 0.25], ["U", "4c", 0.25, 0.25, 0], ["Cl", "8f", 0.0961, 0.0888, 0.9697], ["Cl", "8f", 0.1884, 0.416, 0.6369]], "relaxed_in": "r²SCAN+U (U = 1 eV on uranium)", "starting_structure": "a calculated one from the Alexandria database"}, "ground_state": {"method": "r²SCAN+U", "program": "dft", "energy_above_hull_meV_per_atom": 55}, "notes_on_the_results": {"notes": ["By their coarse meshes of k-points, the list's energies can be several meV off.", "The magnetic order is undecided, since the lowest states are too close to rank with confidence. One of them has opposed spins and no net moment, and the values are for another.", "This is the lowest state found from ten collinear starts. The list's distances and energies, per U, are from rougher runs with fewer k-points, on the structure relaxed from parallel spins. With the full k-points, and relaxed only where that promised a gain, the best other state lies within 0.1 meV per U of it. The gap depends on the order: in r²SCAN+U and on the same k-points, another state, with opposed spins and no net moment, has a gap that is 0.07 eV wider. In the rougher runs, an opposed order at +2.3 meV per U has a gap in r²SCAN+U that is 0.19 eV wider than parallel spins'. The list leaves out further states, from +2.3 up.", "The electrons with a U may settle in several states, and this is the lowest that a search found in this cell."]}}